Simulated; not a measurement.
{"formula": "Ba2AuBi", "space_group": "Fm-3m", "property": "lattice thermal conductivity", "of": {"temperature_K": 600}, "method": {"name": "the phonons' Boltzmann equation with three-phonon, four-phonon and isotope scattering, and wave-like tunnelling between branches, on forces from r²SCAN+rVV10", "program": "The DFT code, phono3py 4.13 and FourPhonon 1.3, with our own scripts for the force constants", "known_error": "In our tests near 300 K, some in PBEsol, crystals that were too anharmonic for this method or had imaginary modes came out at 0.3 to 4 times the measured value."}, "notes": ["The crystal is taken as perfectly ordered, and any mixing of its elements on one kind of site, as in a solid solution, would usually lower the conductivity, and greatly if their masses differ widely.", "Wavevectors q are in the reciprocal axes of the conventional cell.", "The vibrations are calculated without spin–orbit coupling, which can shift them with such heavy atoms.", "The remaining notes are on the crystal's structure and ground state.", "Without spin–orbit coupling, the gap in r²SCAN+rVV10 of a compound of Pb, Bi or Po can be far wider than the real one, as it is in PbTe and Bi₂Te₃.", "With spin–orbit coupling a gap in r²SCAN+rVV10 is usually too narrow, so it needn't be nearer the real one than the gap without."], "caution": "Some of these results are doubtful; see the notes after them.", "structure": {"cell": {"a": 8.279}, "sites": [["Ba", "8c", 0.25, 0.25, 0.25], ["Au", "4a", 0, 0, 0], ["Bi", "4b", 0.5, 0.5, 0.5]], "relaxed_in": "r²SCAN+rVV10", "starting_structure": "a calculated one from the Materials Project"}, "values": {"conductivity_W_per_m_K": null}, "ground_state": {"method": "r²SCAN+rVV10", "program": "dft", "energy_above_hull_meV_per_atom": 24, "magnetic_order": "none"}, "notes_on_the_results": {"notes": ["The conductivity isn't settled, since in displacements as large as thermal motion's at 600 K the cubic forces are 33.4% of the harmonic ones, and we trust force constants of the lattice at rest only up to 30%. The fitted force constants give no imaginary phonon.", "Its phonons' widths are on average 33.8% of their frequencies, counting none as over 100%, where we trust this perturbation theory only up to 8%. Without four-phonon scattering, whose calculated rates are unsure once they are so high, the mean width would be 11.3%. The solution itself came to 0.27 W/(m K), as a mean over directions. That and the figures below may be far off, and count as no values. In our tests, crystals that were too anharmonic mostly came out at 0.4 to 0.9 times their measured conductivities, but CuI at 4 times. The force constants were fitted to the forces in 72 randomly displaced supercells, with Born charges found by perturbation theory with r²SCAN.", "The heat capacity is 1.17 MJ/(m³ K). In displacements as large as classical thermal motion's, the cubic forces are 33% of the harmonic ones. The strongest bonds set that figure, which says little of a loosely held atom. Over all the modes, most of which carry little heat, the phonons' widths are on average 33.8% of their frequencies, and would be 11.3% without four-phonon scattering. Four-phonon collisions make 33% of the scattering of those that carry the heat.", "Half of the heat is carried by phonons below 50 cm⁻¹, and nine tenths below 93, in a spectrum that reaches 111. Half is carried by free paths of over 0.94 nm, in modes that hold 5.5% of the heat capacity. Half is carried by phonons that are faster than 1.2 km/s, and half by those that live longer than 0.94 ps. These medians follow whichever modes still carry the heat, so more scattering can raise them.", "By frequency, in steps of 10 cm⁻¹ from zero, the shares of the heat are 13, 18, 6, 2, 11, 12, 9, 9, 8 and 9%, with 4% above 100. By branch, counted from the lowest at each wavevector, the first 6 carry 13, 17, 7, 3, 6 and 14%, and the other 6 together 40%.", "These are the 8 modes with the largest shares of the heat on this mesh of 3,375 wavevectors, each with its number of equivalent wavevectors, its frequency, speed and lifetime, and their joint share: branch 2 at q = (1/15, 1/15, 1/15), ×8, 7 cm⁻¹, 1.5 km/s, 29 ps, 5.0%; branch 1 at q = (1/15, 1/15, 1/15), ×8, 7 cm⁻¹, 1.5 km/s, 29 ps, 5.0%; branch 2 at q = (2/15, 2/15, 0), ×12, 12 cm⁻¹, 1.4 km/s, 18 ps, 3.3%; branch 3 at q = (1/15, 1/15, 1/15), ×8, 12 cm⁻¹, 2.5 km/s, 5.0 ps, 2.2%; branch 3 at q = (2/15, 0, 0), ×6, 15 cm⁻¹, 2.6 km/s, 5.5 ps, 1.9%; branch 3 at q = (2/15, 2/15, 0), ×12, 19 cm⁻¹, 2.3 km/s, 2.8 ps, 1.3%; branch 2 at q = (1/5, 1/5, 1/15), ×24, 18 cm⁻¹, 1.2 km/s, 6.2 ps, 1.3%; branch 2 at q = (4/15, 2/15, 0), ×24, 17 cm⁻¹, 1.3 km/s, 4.3 ps, 1.0%. The modes nearest Γ also stand for the longer waves that the mesh misses, so their shares, and those of the lowest frequencies, depend on the mesh. The four-phonon rates are sampled at random, so the lifetime and share of a mode that is scattered mostly that way can be far off.", "It would be 39% higher without four-phonon scattering, the same with one isotope of each element, and the same by relaxation times, which treat every collision as resisting the flow. Tunnelling between modes gives 39% of it, or 0.11 W/(m K), which is left out of the shares of the heat above. Our own correction for the longest sound waves, which phono3py's mesh samples poorly, gives 5% of the conductivity. In grains of 100 nm, whose walls scatter every phonon, it is 0.26 W/(m K), or 96% as much. That includes 0.11 W/(m K) of tunnelling, which was calculated again with the walls' scattering added to the modes' widths. Of the heat in those grains, tunnelling aside, half is carried below 52 cm⁻¹ and nine tenths below 94, and the lowest three branches carry 33%. Tunnelling isn't calculated again for the mean values without four-phonon scattering and with one isotope of each element, but is held at 0.11 W/(m K).", "By the fitted force constants, the lowest optical mode at Γ is 37 cm⁻¹, with 71% of its kinetic energy on Au, 16% on Ba and 13% on Bi; and the lowest mode of the waves that double the cell, at L, is 29 cm⁻¹, moving the atoms mostly across the wavevector, with 99% of its kinetic energy on Au. Under 40 cm⁻¹ the fit can be off by tens of cm⁻¹, and can hide a weak instability. A mode can be low because its atoms are heavy, so these shares needn't show which atom is held most loosely.", "At 600 K its phonons are strongly damped. Heat then also shifts their frequencies, which is left out, and can change the value by a third or more.", "A separate calculation of its harmonic spectrum, by frozen waves, found no imaginary mode at its own wavevectors."]}, "run_times": {"this_property": ["Drawing of randomly displaced supercells: 1 s on 4 vCPUs (AMD EPYC).", "r²SCAN+rVV10 single point, 46 runs: from 8 s (32 atoms, 6 k-points) to 25 s (32 atoms, 24 k-points) on 16 vCPUs (AMD EPYC), summing to 9.1 min.", "r²SCAN+rVV10 single point, 30 runs: from 9 s (16 atoms, 2×2×2 k-mesh) to 31 s (28 atoms, 6 k-points) on 4 vCPUs (AMD EPYC), summing to 10 min.", "r²SCAN DFPT permittivity and Born charges with their ground state (4 atoms, 6×6×6 k-mesh, 10×10×10 k-mesh for the density and further k-points of its own for the field's response): 3.2 min on 4 vCPUs (Intel Xeon Platinum 8488C).", "phono3py and FourPhonon, phonon Boltzmann transport with three-phonon scattering and randomly sampled four-phonon processes, after a fit of force constants to given forces (4 atoms, 3,375 three-phonon q-points): 2.1 min on 16 vCPUs (AMD EPYC).", "Together these used 3.9 vCPU-hours."]}}